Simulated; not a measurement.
{"formula": "Y2Rh3PdIn2", "space_group": "P3m1", "property": "plasma frequency and Fermi velocity", "method": {"name": "r²SCAN", "program": "The DFT code and BoltzTraP2 26.3.1", "known_error": "In our tests on 28 metals, its plasma frequencies missed the measured ones by 13% in the median and were mostly too high, most of all in the magnets Fe and FeSn, at 1.7 and 2.6 times the measured."}, "notes": ["BoltzTraP2 interpolated the bands from 429 irreducible k-points. The sums over the Fermi surface are at 300 K, without spin–orbit coupling. The plasma frequency is Drude's, unscreened. All electrons are taken to have one mean free path λ, which isn't calculated. Correlations that make electrons heavier are left out."], "structure": {"cell": {"a": 4.516, "c": 8.849}, "sites": [["Y", "1a", 0, 0, 0], ["Y", "1b", "1/3", "2/3", 0.4895], ["Rh", "1a", 0, 0, 0.3327], ["Rh", "1a", 0, 0, 0.6592], ["Rh", "1b", "1/3", "2/3", 0.1598], ["Pd", "1b", "1/3", "2/3", 0.8307], ["In", "1c", "2/3", "1/3", 0.2433], ["In", "1c", "2/3", "1/3", 0.7368]], "relaxed_in": "r²SCAN", "starting_structure": "a calculated one from the Open Quantum Materials Database"}, "values": {"plasma_frequency_eV": 3.83, "rms_fermi_velocity_1e5_m_per_s": 4.46, "resistivity_times_mean_free_path_1e-16_ohm_m2": 16.3, "lowest_plasma_frequency_eV": 3.09, "highest_plasma_frequency_eV": 4.15, "resistivity_times_mean_free_path_along_best_axis_1e-16_ohm_m2": 14.7, "resistivity_times_mean_free_path_along_worst_axis_1e-16_ohm_m2": 20.8}, "ground_state": {"method": "r²SCAN", "program": "dft", "energy_above_hull_meV_per_atom": 89, "magnetic_order": "none"}, "notes_on_the_results": {"notes": ["The plasma frequency is 4.15 eV in the ab plane and 3.09 along c, with a root mean square of 3.83. On their own k-mesh, these sums have 0.55 states per eV and atom at the Fermi level.", "The resistivity times λ is 14.7 × 10⁻¹⁶ Ω m² in the ab plane and 20.8 along c, with a harmonic mean of 16.3."]}, "run_times": {"this_property": ["r²SCAN single point with band energies (8 atoms, 375 k-points, bands at 69 k-points): 15 s on 4 vCPUs (AMD EPYC).", "r²SCAN single point with band energies, 4 runs (8 atoms, 375 k-points): from 12 s (bands at 192 k-points) to 48 s (bands at 429 k-points) on 16 vCPUs, summing to 1.7 min.", "BoltzTraP2, band interpolation and Boltzmann transport, 3 runs (8 atoms, 6 bands): from 5 s (69 irreducible k-points) to 6 s (429 irreducible k-points) on 4 vCPUs (AMD EPYC), summing to 16 s.", "Together these used 29 vCPU-minutes."]}}